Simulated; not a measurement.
{"formula": "LaCe3O4Br4", "space_group": "Amm2", "property": "refractive index and optical absorption", "method": {"name": "r²SCAN+rVV10 by independent particles, moved to HSE06's gap, without excitons, local fields, phonons or spin–orbit coupling", "program": "dft", "known_error": "We have no test on magnets, and in our tests on 54 other crystals with direct gaps over 1.2 eV, it missed the refractive index measured below the gap by 3% on average."}, "notes": ["Spin–orbit coupling, which is left out, splits a partly filled f shell, and may change the gap and this spectrum markedly.", "The onsets share the error of HSE06's gap. We have no test on such magnets, and in our tests on 44 magnetic insulators of 3d metals HSE06 missed the measured gap by 0.7 eV on average.", "The remaining notes are on the crystal's structure and ground state.", "r²SCAN leaves the 4f electron of trivalent Ce at the Fermi level, which can make an insulator a metal. A partly filled 4f shell has several states in r²SCAN, and a calculation can end in one that is up to 0.1 eV per atom above the lowest.", "Beside the open 4f shell of trivalent Ce, Eu or Yb, the gap in r²SCAN+rVV10 usually opens at the 4f levels, and was 4 to 8 times too narrow in our tests on five oxides.", "r²SCAN+rVV10 can choose the wrong magnetic order, or give one to a crystal that really has none."], "caution": "Some of these results are doubtful; see the notes after them.", "structure": {"cell": {"a": 4.099, "b": 8.223, "c": 14.813}, "sites": [["La", "2a", 0, 0, 0], ["Ce", "2a", 0, 0, 0.4961], ["Ce", "4e", 0.5, 0.2492, 0.8378], ["O", "2b", 0.5, 0, 0.4156], ["O", "2b", 0.5, 0, 0.9172], ["O", "4d", 0, 0.2489, 0.418], ["Br", "2a", 0, 0, 0.2365], ["Br", "2a", 0, 0, 0.7379], ["Br", "4e", 0.5, 0.2465, 0.5983]], "relaxed_in": "r²SCAN+rVV10", "starting_structure": "a guess, made by putting other elements into another crystal's structure, and relaxing or resizing it with learned potentials"}, "values": {"refractive_index_at_long_wavelengths": 1.96, "electronic_permittivity": 3.83, "refractive_index_at_589_nm": 1.99, "refractive_index_at_589_nm_by_polarisation": {"along a": 2.0, "along b": 2.0, "along c": 1.96}, "birefringence_at_long_wavelengths": 0.04, "birefringence_at_589_nm": 0.042, "abbe_number": 46, "onset_of_direct_absorption_at_1_per_μm_eV": 3.64, "onset_above_band_gap_eV": 0.35, "onset_of_direct_absorption_at_10_per_μm_eV": 7.0, "direct_absorption_at_589_nm_per_μm": 0, "efficiency_of_an_ideal_solar_cell_0.5_μm_thick_by_direct_absorption_percent": 0.9}, "ground_state": {"method": "r²SCAN+rVV10", "program": "dft", "energy_above_hull_meV_per_atom": 0, "magnetic_order": "ferromagnetic", "kind_of_order_is_decided_in_this_method": false}, "notes_on_the_results": {"notes": ["Every transition is moved up by 2.73 eV, which makes the least direct gap 3.31 eV, as in HSE06. That is also its band gap, to within 0.02 eV.", "The transition across r²SCAN+rVV10's least direct gap, at Γ, is forbidden or nearly so: its Kane energy 2|p|²/m is under 0.01 eV. No transition at that point up to 3.0 eV higher has a mean Kane energy of 1 eV.", "Direct absorption that is under 1 per μm, but can still matter in a thick piece, begins at the least direct gap of 3.31 eV.", "The polarisations' onsets lie close together: their spread, from where one reaches 1 per μm to where all do, is 0.07 eV.", "Up to 10 eV, the mean ε₂, smoothed by 0.1 eV, has a peak of 0.21 at 3.8 eV.", "The shift exceeds the gap that it corrects, so the strength of the absorption near the edge is uncertain. Where that absorption is strong, the index is uncertain too, even at long wavelengths. In a magnet one shift for all transitions is crude, and those within an ion's own shell, which colour many such crystals, are missing. r²SCAN+rVV10 misplaces the f levels of La and Ce, so the transitions from or to them are unreliable.", "The remaining notes are on the crystal's structure and ground state.", "The crystal's strongest bonds, judged by their lengths, formed layers before its relaxation, and now form a three-dimensional network.", "The magnetic order is undecided, since the lowest states are too close to rank with confidence."]}, "run_times": {"this_property": ["HSE06 single point with band energies (12 atoms, 32 k-points, bands at 3 k-points, spin-polarised): 7.3 min on 16 vCPUs (Intel Xeon).", "r²SCAN+rVV10 single point with independent-particle optics, 2 runs (12 atoms, 168 k-points, spin-polarised): 6.3 min (1 k-point for the optics, 66 empty bands) and 12 min (96 empty bands, k·p interpolation between the k-points) on 16 vCPUs (Intel Xeon).", "Together these used 6.7 vCPU-hours."]}}